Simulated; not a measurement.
{"material": "VRh₃ on AlGaAs₂(001)", "family": "metallic compounds on III–V and II–VI semiconductors", "design": {"semiconductor": "AlGaAs2", "face": "(001)", "contact": "VRh3"}, "name": "VRh₃ on AlGaAs₂(001)", "semiconductor": "AlGaAs2", "semiconductor_face": "(001)", "contact": "VRh3", "contact_structure": "relaxed from COD 1523066", "contact_space_group": "Pm-3m", "spin": "none, so any magnetic order is left out", "terminating_element": null, "segregated_element": null, "method": "Periodic cells of alternating semiconductor and contact, each with two interfaces and its own orientation of the contact, which takes the strain. The learned potential PET-MAD chose each cell's endings and arrangement. Our DFT code then relaxed all but the semiconductor's middle in r²SCAN (PAW, 480 eV). A barrier joins r²SCAN's Fermi level to the bulk's HSE06 band edges through the electrostatic potential in that middle, with spin–orbit coupling in the valence edge. It and the interface energy are means of the cell's two interfaces. The interface energy is against the bulk semiconductor and the strained contact, whose strain energy is the learned potential's, at the chemical potentials given, which are in the middle of any range that is left free, and against the pure element for any added atoms. That with no reservoir has each cell at the potentials that favour it least, of those that the two crystals allow with the difference between the two mixed elements held as given. A relaxation has settled once its forces are under 0.12 eV/Å and the next step promises under 0.03 eV, or once they are under 0.35 eV/Å and two steps have gained under 0.03 eV.", "check_against_measurements": {"summary": "This method failed its comparison with measurements on such contacts. Against 47 published barriers of cleanly laid contacts on III–V crystals, nearly all pure metals and two on an antimony-covered face, it was 0.30 eV off (root mean square), and 0.19 eV too low on average. The difference between two contacts on one crystal was 0.22 eV off, which is worse than the 0.17 eV of predicting none, though the difference between two semiconductors under one metal did beat that. These compounds, the ordered alloys and interface energies are unchecked. So these values are this method's, and aren't known to be a real contact's.", "properties": {}}, "notes": ["arsenic's chemical potential is against its layers as r²SCAN relaxed them, which lie much further apart than in grey arsenic", "every interface is clean and at 0 K; the search lets the outer 3 to 4 Å of each crystal mix, which for a reactive metal can take up most or all of the contact, as that may be only 11 Å thick", "the search is short and can miss the lowest arrangement, and the barriers have no image lowering or band bending", "the k-mesh is shifted to leave out the zone's centre, so states at a band's very edge aren't sampled; a negative barrier means that the Fermi level lies in the band, and its size is rough", "VASP supplied the band edges' small steps from the k-mesh to the true extrema, and the spin–orbit shift", "the two mixed elements' chemical potentials differ as the energies of formation of AlAs and GaAs do, or as nearly as the contact allows", "AlGaAs₂ is an ordered crystal, which stands for the alloy with equal parts", "a parent compound's calculated gap is 0.2 to 0.4 eV too narrow, so this crystal's is probably narrower than the real alloy's"], "caution": "Some of these results are doubtful; see the notes after them.", "electron_barrier_eV": 0.9, "hole_barrier_eV": 0.84, "hse06_band_gap_eV": 1.74, "interface_energy_J_per_m2": 0.5, "interface_energy_with_no_reservoir_J_per_m2": 0.89, "values_are": "means over the cells", "cells_without_a_result": 0, "barrier_standard_error_eV": 0.11, "barrier_standard_error_is": "from these cells' scatter", "chemical_potentials_against_the_elements_eV": {"Al": -0.79, "Ga": -0.45, "As": -0.45, "V": -0.83, "Rh": -0.28}, "cells": [{"contact_face": "(100)", "contact_strains_percent": [6.4, 6.4], "area_angstrom2": 64.5, "formula": "Al16As36Ga16Rh56V16", "electron_barrier_eV": 0.6, "hole_barrier_eV": 1.14, "interface_energy_J_per_m2": -0.05, "k_mesh": [4, 4, 1], "largest_force_eV_per_angstrom": 0.057, "relaxation_settled": true, "thickest_mixed_layer_angstrom": 0.0, "contact_atoms": 72, "contact_atoms_over_3.6_angstrom_from_the_semiconductors": 48, "structure_from_the_learned_potential": {"lattice_angstrom": [[8.029, 0.0, 0.0], [0.0, 8.029, 0.0], [-0.003, 4.01, 39.639]], "species": ["Rh", "Rh", "Rh", "Rh", "V", "V", "V", "V", "Rh", "Rh", "Rh", "Rh", "Rh", "Rh", "Rh", "Rh", "As", "As", "As", "As", "Al", "Al", "Al", "Al", "As", "As", "As", "As", "Ga", "Ga", "Ga", "Ga", "As", "As", "As", "As", "Al", "Al", "Al", "Al", "As", "As", "As", "As", "Ga", "Ga", "Ga", "Ga", "As", "As", "As", "As", "Al", "Al", "Al", "Al", "As", "As", "As", "As", "Ga", "Ga", "Ga", "Ga", "As", "As", "As", "As", "Al", "Al", "Al", "Al", "As", "As", "As", "As", "Ga", "Ga", "Ga", "Ga", "As", "As", "As", "As", "Rh", "Rh", "Rh", "Rh", "Rh", "Rh", "Rh", "Rh", "V", "V", "V", "V", "Rh", "Rh", "Rh", "Rh", "Rh", "Rh", "Rh", "Rh", "Rh", "Rh", "Rh", "Rh", "V", "V", "V", "V", "Rh", "Rh", "Rh", "Rh", "Rh", "Rh", "Rh", "Rh", "Rh", "Rh", "Rh", "Rh", "V", "V", "V", "V", "Rh", "Rh", "Rh", "Rh", "Rh", "Rh", "Rh", "Rh", "Rh", "Rh", "Rh", "Rh"], "cartesian_positions_angstrom": [[5.981, 4.272, -14.588], [6.057, 7.775, -14.59], [2.042, 3.76, -14.59], [1.966, 0.258, -14.588], [7.816, 6.052, -14.527], [0.206, 1.978, -14.526], [3.802, 2.037, -14.527], [4.221, 5.992, -14.526], [6.018, 2.009, -13.158], [2.003, 6.023, -13.158], [4.011, 8.031, -12.882], [8.026, 4.016, -12.882], [4.011, 4.017, -12.81], [8.026, 8.031, -12.81], [6.018, 6.025, -12.564], [2.003, 2.01, -12.564], [2.028, 7.853, -11.444], [6.043, 3.839, -11.444], [1.979, 4.2, -11.442], [5.994, 0.185, -11.441], [2.012, 2.014, -10.045], [6.026, 6.029, -10.044], [6.025, 2.014, -9.785], [2.01, 6.029, -9.786], [3.954, 2.017, -8.53], [7.97, 6.031, -8.53], [0.068, 2.007, -8.532], [4.08, 6.022, -8.531], [4.018, 4.02, -7.085], [0.0, 4.019, -7.094], [4.018, 8.034, -7.094], [0.0, 8.035, -7.086], [6.022, 0.007, -5.676], [6.026, 4.008, -5.676], [2.011, -0.007, -5.679], [2.007, 4.022, -5.679], [6.022, 6.022, -4.256], [6.022, 2.007, -4.256], [2.007, 6.022, -4.256], [2.007, 2.007, -4.256], [0.0, 6.022, -2.844], [0.0, 2.007, -2.844], [4.015, 6.022, -2.844], [4.015, 2.007, -2.844], [0.0, 0.0, -1.422], [0.0, 4.015, -1.422], [4.015, 0.0, -1.422], [4.015, 4.015, -1.422], [6.022, 0.0, 0.0], [6.022, 4.015, 0.0], [2.007, 0.0, 0.0], [2.007, 4.015, 0.0], [6.022, 6.022, 1.411], [6.022, 2.007, 1.411], [2.007, 6.022, 1.411], [2.007, 2.007, 1.411], [0.0, 6.022, 2.822], [0.0, 2.007, 2.822], [4.015, 6.022, 2.822], [4.015, 2.007, 2.822], [0.0, 0.0, 4.245], [0.0, 4.015, 4.245], [4.015, 0.0, 4.245], [4.015, 4.015, 4.245], [6.011, -0.004, 5.684], [6.034, 4.01, 5.684], [2.019, -0.006, 5.684], [1.996, 4.012, 5.684], [2.005, 6.017, 7.087], [6.02, 6.018, 7.084], [2.005, 2.003, 7.083], [6.02, 2.002, 7.086], [4.009, 2.081, 8.518], [4.014, 5.93, 8.519], [8.024, 6.095, 8.518], [8.029, 1.915, 8.518], [4.015, 8.019, 9.747], [8.03, 4.004, 9.747], [4.016, 4.005, 10.076], [0.002, 8.02, 10.076], [6.259, 3.985, 11.531], [1.762, 4.023, 11.536], [2.244, 8.0, 11.531], [5.777, 8.037, 11.536], [8.026, 8.018, 12.601], [4.011, 4.004, 12.601], [6.02, 6.011, 12.883], [2.005, 1.996, 12.883], [2.004, 6.012, 12.943], [6.018, 1.997, 12.943], [8.023, 4.003, 13.283], [4.008, 8.018, 13.283], [8.044, 1.775, 14.592], [4.03, 5.79, 14.592], [7.999, 6.236, 14.594], [3.984, 2.221, 14.594], [6.283, 7.985, 14.659], [1.731, 8.055, 14.66], [2.268, 3.97, 14.659], [5.746, 4.04, 14.66], [2.0, 6.013, 16.326], [2.001, 1.999, 16.482], [6.015, 6.014, 16.482], [6.015, 1.998, 16.326], [8.022, 8.021, 16.664], [8.024, 4.006, 16.155], [4.009, 8.02, 16.155], [4.007, 4.006, 16.664], [8.096, 5.798, 18.095], [7.948, 2.217, 18.098], [3.934, 6.231, 18.098], [4.081, 1.783, 18.095], [2.19, 7.932, 18.121], [1.811, 4.096, 18.122], [5.826, 8.111, 18.122], [6.204, 3.917, 18.121], [2.001, 6.015, 20.048], [2.002, 2.0, 19.688], [6.016, 6.014, 19.688], [6.016, 2.001, 20.048], [8.024, 8.023, 19.665], [8.023, 4.008, 20.026], [4.008, 8.023, 20.026], [4.01, 4.008, 19.665], [7.811, 6.097, 21.608], [8.233, 1.92, 21.606], [4.218, 5.934, 21.606], [3.796, 2.082, 21.608], [1.912, 8.213, 21.593], [2.091, 3.82, 21.592], [6.105, 7.834, 21.592], [5.926, 4.198, 21.593], [2.001, 6.016, 23.053], [2.0, 2.003, 23.562], [6.014, 6.018, 23.562], [6.016, 2.001, 23.053], [8.023, 8.026, 23.389], [8.025, 4.011, 23.227], [4.01, 8.026, 23.227], [4.008, 4.012, 23.389]]}, "structure_relaxed_in_r2scan": {"lattice_angstrom": [[8.029, 0.0, 0.0], [0.0, 8.029, 0.0], [-0.001, 4.005, 39.638]], "species": ["Rh", "Rh", "Rh", "Rh", "V", "V", "V", "V", "Rh", "Rh", "Rh", "Rh", "Rh", "Rh", "Rh", "Rh", "As", "As", "As", "As", "Al", "Al", "Al", "Al", "As", "As", "As", "As", "Ga", "Ga", "Ga", "Ga", "As", "As", "As", "As", "Al", "Al", "Al", "Al", "As", "As", "As", "As", "Ga", "Ga", "Ga", "Ga", "As", "As", "As", "As", "Al", "Al", "Al", "Al", "As", "As", "As", "As", "Ga", "Ga", "Ga", "Ga", "As", "As", "As", "As", "Al", "Al", "Al", "Al", "As", "As", "As", "As", "Ga", "Ga", "Ga", "Ga", "As", "As", "As", "As", "Rh", "Rh", "Rh", "Rh", "Rh", "Rh", "Rh", "Rh", "V", "V", "V", "V", "Rh", "Rh", "Rh", "Rh", "Rh", "Rh", "Rh", "Rh", "Rh", "Rh", "Rh", "Rh", "V", "V", "V", "V", "Rh", "Rh", "Rh", "Rh", "Rh", "Rh", "Rh", "Rh", "Rh", "Rh", "Rh", "Rh", "V", "V", "V", "V", "Rh", "Rh", "Rh", "Rh", "Rh", "Rh", "Rh", "Rh", "Rh", "Rh", "Rh", "Rh"], "cartesian_positions_angstrom": [[5.988, 4.298, -14.592], [6.048, 7.75, -14.592], [2.034, 3.736, -14.592], [1.974, 0.283, -14.592], [7.84, 6.046, -14.519], [0.182, 1.987, -14.519], [3.825, 2.032, -14.519], [4.197, 6.002, -14.519], [6.019, 2.01, -13.18], [2.004, 6.024, -13.18], [4.011, 8.032, -12.888], [8.026, 4.017, -12.888], [4.011, 4.017, -12.843], [8.026, 8.031, -12.843], [6.019, 6.024, -12.588], [2.004, 2.01, -12.588], [2.02, 7.832, -11.441], [6.035, 3.818, -11.441], [1.988, 4.216, -11.441], [6.002, 0.201, -11.441], [2.008, 2.009, -10.066], [6.022, 6.024, -10.066], [6.022, 2.01, -9.786], [2.007, 6.025, -9.785], [3.948, 2.012, -8.521], [7.961, 6.027, -8.521], [0.066, 2.006, -8.522], [4.083, 6.021, -8.522], [4.014, 4.017, -7.092], [0.001, 4.016, -7.099], [4.014, 8.03, -7.099], [0.001, 8.031, -7.092], [6.02, 0.008, -5.673], [6.024, 4.007, -5.673], [2.009, -0.008, -5.67], [2.006, 4.023, -5.67], [6.022, 6.022, -4.256], [6.022, 2.007, -4.256], [2.007, 6.022, -4.256], [2.007, 2.007, -4.256], [0.0, 6.022, -2.844], [0.0, 2.007, -2.844], [4.015, 6.022, -2.844], [4.015, 2.007, -2.844], [0.0, 0.0, -1.422], [0.0, 4.015, -1.422], [4.015, 0.0, -1.422], [4.015, 4.015, -1.422], [6.022, 0.0, 0.0], [6.022, 4.015, 0.0], [2.007, 0.0, 0.0], [2.007, 4.015, 0.0], [6.022, 6.022, 1.411], [6.022, 2.007, 1.411], [2.007, 6.022, 1.411], [2.007, 2.007, 1.411], [0.0, 6.022, 2.822], [0.0, 2.007, 2.822], [4.015, 6.022, 2.822], [4.015, 2.007, 2.822], [0.0, 0.0, 4.245], [0.0, 4.015, 4.245], [4.015, 0.0, 4.245], [4.015, 4.015, 4.245], [6.01, -0.002, 5.67], [6.034, 4.011, 5.67], [2.019, -0.003, 5.67], [1.995, 4.012, 5.67], [2.006, 6.018, 7.093], [6.02, 6.019, 7.09], [2.006, 2.004, 7.09], [6.021, 2.004, 7.094], [4.011, 2.087, 8.515], [4.015, 5.931, 8.515], [8.026, 6.102, 8.514], [8.03, 1.916, 8.515], [4.014, 8.023, 9.754], [8.028, 4.009, 9.754], [4.014, 4.008, 10.109], [-0.0, 8.023, 10.109], [6.291, 3.996, 11.532], [1.733, 4.017, 11.533], [2.276, 8.011, 11.531], [5.748, 8.032, 11.533], [8.026, 8.021, 12.622], [4.011, 4.007, 12.622], [6.018, 6.013, 12.9], [2.004, 1.999, 12.9], [2.004, 6.014, 12.931], [6.018, 2.0, 12.931], [8.026, 4.007, 13.309], [4.011, 8.021, 13.309], [8.043, 1.8, 14.586], [4.028, 5.815, 14.586], [8.008, 6.213, 14.587], [3.994, 2.198, 14.587], [6.315, 7.997, 14.65], [1.707, 8.045, 14.651], [2.3, 3.982, 14.65], [5.722, 4.031, 14.651], [2.004, 6.014, 16.313], [2.003, 1.999, 16.443], [6.018, 6.014, 16.443], [6.019, 1.999, 16.313], [8.025, 8.021, 16.652], [8.026, 4.006, 16.138], [4.011, 8.021, 16.138], [4.011, 4.007, 16.652], [8.098, 5.813, 18.09], [7.952, 2.201, 18.092], [3.938, 6.216, 18.092], [4.083, 1.798, 18.09], [2.214, 7.942, 18.114], [1.792, 4.087, 18.115], [5.806, 8.101, 18.115], [6.229, 3.927, 18.114], [2.003, 6.014, 20.038], [2.004, 2.0, 19.69], [6.018, 6.014, 19.69], [6.018, 2.0, 20.038], [8.025, 8.022, 19.661], [8.025, 4.008, 20.018], [4.011, 8.023, 20.018], [4.01, 4.008, 19.661], [7.828, 6.094, 21.611], [8.221, 1.92, 21.61], [4.207, 5.935, 21.61], [3.813, 2.079, 21.611], [1.918, 8.228, 21.589], [2.088, 3.802, 21.589], [6.102, 7.816, 21.589], [5.933, 4.213, 21.589], [2.003, 6.015, 23.058], [2.002, 2.0, 23.567], [6.017, 6.015, 23.567], [6.018, 2.0, 23.058], [8.025, 8.023, 23.391], [8.025, 4.008, 23.251], [4.01, 8.023, 23.251], [4.01, 4.008, 23.391]]}}, {"contact_face": "(210)", "contact_strains_percent": [6.4, -4.9], "area_angstrom2": 64.5, "formula": "Al20As32Ga16Rh49V14", "electron_barrier_eV": 0.97, "hole_barrier_eV": 0.77, "interface_energy_J_per_m2": 0.47, "rough_electron_barriers_at_the_semiconductors_upper_and_lower_faces_from_the_field_in_its_middle_eV": [1.09, 0.85], "k_mesh": [4, 4, 1], "largest_force_eV_per_angstrom": 0.051, "relaxation_settled": true, "thickest_mixed_layer_angstrom": 1.2, "contact_atoms": 63, "contact_atoms_over_3.6_angstrom_from_the_semiconductors": 33, "structure_from_the_learned_potential": {"lattice_angstrom": [[8.029, 0.0, 0.0], [0.0, 8.029, 0.0], [0.196, 0.198, 36.642]], "species": ["Rh", "V", "Rh", "V", "Rh", "Rh", "Rh", "Rh", "V", "V", "Rh", "Rh", "Rh", "Rh", "Rh", "Rh", "Al", "Al", "Al", "Al", "Rh", "Rh", "As", "As", "As", "As", "Ga", "Ga", "Ga", "Ga", "As", "As", "As", "As", "Al", "Al", "Al", "Al", "As", "As", "As", "As", "Ga", "Ga", "Ga", "Ga", "As", "As", "As", "As", "Al", "Al", "Al", "Al", "As", "As", "As", "As", "Ga", "Ga", "Ga", "Ga", "As", "As", "As", "As", "Al", "Al", "Al", "Al", "As", "As", "As", "As", "Ga", "Ga", "Ga", "Ga", "As", "As", "As", "As", "Rh", "Al", "Al", "Al", "Al", "Rh", "Rh", "Rh", "Rh", "Rh", "Rh", "V", "V", "Rh", "Rh", "Rh", "Rh", "V", "Rh", "Rh", "V", "Rh", "Rh", "Rh", "Rh", "Rh", "Rh", "V", "V", "Rh", "Rh", "Rh", "Rh", "Rh", "Rh", "V", "V", "Rh", "Rh", "Rh", "Rh", "Rh", "Rh", "V", "V", "Rh", "Rh", "Rh", "Rh"], "cartesian_positions_angstrom": [[3.06, 6.762, -13.666], [5.048, 2.742, -13.534], [7.068, 6.761, -13.596], [1.058, 2.743, -13.522], [5.063, 5.179, -12.875], [1.054, 5.181, -12.86], [7.069, 1.174, -12.771], [3.026, 1.14, -12.754], [1.038, 7.586, -12.068], [5.067, 7.54, -12.088], [3.06, 3.584, -11.955], [7.053, 3.59, -11.886], [2.981, 6.217, -11.086], [5.069, 1.869, -11.023], [7.174, 6.152, -10.977], [1.058, 1.898, -10.959], [1.066, 4.494, -10.452], [5.019, 4.557, -10.453], [7.096, 0.591, -10.299], [3.067, 0.565, -10.264], [5.029, 7.11, -9.423], [3.103, 2.964, -9.281], [3.082, 5.645, -8.719], [5.148, 1.738, -8.576], [7.308, 6.274, -8.567], [0.771, 2.239, -8.535], [7.772, 4.11, -7.207], [0.232, 0.086, -7.157], [4.332, 7.85, -7.117], [3.682, 3.8, -7.038], [6.252, 0.01, -5.611], [5.807, 4.003, -5.73], [2.232, -0.023, -5.743], [1.741, 4.036, -5.609], [6.022, 6.022, -4.256], [6.022, 2.007, -4.256], [2.007, 6.022, -4.256], [2.007, 2.007, -4.256], [0.0, 6.022, -2.844], [0.0, 2.007, -2.844], [4.015, 6.022, -2.844], [4.015, 2.007, -2.844], [0.0, 0.0, -1.422], [0.0, 4.015, -1.422], [4.015, 0.0, -1.422], [4.015, 4.015, -1.422], [6.022, 0.0, 0.0], [6.022, 4.015, 0.0], [2.007, 0.0, 0.0], [2.007, 4.015, 0.0], [6.022, 6.022, 1.411], [6.022, 2.007, 1.411], [2.007, 6.022, 1.411], [2.007, 2.007, 1.411], [0.0, 6.022, 2.822], [0.0, 2.007, 2.822], [4.015, 6.022, 2.822], [4.015, 2.007, 2.822], [0.0, 0.0, 4.245], [0.0, 4.015, 4.245], [4.015, 0.0, 4.245], [4.015, 4.015, 4.245], [6.029, -0.016, 5.684], [6.016, 3.998, 5.682], [2.016, 0.007, 5.667], [2.0, 4.023, 5.667], [1.969, 2.018, 7.067], [2.06, 6.03, 7.072], [5.995, 1.99, 7.097], [6.034, 6.002, 7.098], [0.052, 6.109, 8.461], [3.959, 1.926, 8.472], [8.006, 2.071, 8.535], [4.038, 5.902, 8.548], [0.189, 4.125, 9.897], [3.823, 7.93, 9.899], [7.917, 0.062, 9.947], [4.111, 3.85, 10.002], [5.776, 0.342, 11.312], [6.324, 4.642, 11.342], [1.793, 7.756, 11.438], [2.163, 3.734, 11.47], [5.271, 2.647, 12.175], [3.093, 1.674, 12.853], [7.35, 1.697, 13.049], [1.326, 5.779, 13.028], [5.246, 5.947, 13.16], [7.257, 4.14, 13.664], [3.268, 4.129, 13.706], [5.235, 0.364, 13.715], [1.231, 0.375, 13.792], [7.262, 6.728, 14.562], [3.253, 6.738, 14.581], [5.24, 2.758, 14.732], [1.226, 2.776, 14.73], [3.283, 1.149, 15.407], [7.264, 1.102, 15.486], [1.227, 5.148, 15.47], [5.244, 5.129, 15.538], [5.251, 7.586, 16.163], [7.256, 3.562, 16.266], [3.244, 3.565, 16.298], [1.254, 7.582, 16.242], [7.267, 6.005, 17.113], [3.224, 6.002, 17.113], [5.257, 1.963, 17.167], [1.237, 1.988, 17.123], [7.279, 0.4, 18.016], [3.226, 0.401, 17.952], [5.252, 4.424, 18.006], [1.244, 4.431, 17.978], [7.26, 2.84, 18.809], [3.238, 2.819, 18.828], [5.254, 6.858, 18.796], [1.241, 6.841, 18.824], [7.256, 5.261, 19.653], [3.258, 5.261, 19.632], [5.271, 1.25, 19.662], [1.225, 1.248, 19.648], [7.261, 7.679, 20.506], [3.25, 7.701, 20.46], [5.255, 3.667, 20.502], [1.242, 3.676, 20.497], [7.268, 2.09, 21.313], [3.245, 2.088, 21.338], [5.245, 6.102, 21.288], [1.242, 6.092, 21.312], [7.262, 4.51, 22.196], [3.248, 4.516, 22.167], [5.262, 0.525, 22.166], [1.237, 0.513, 22.171]]}, "structure_relaxed_in_r2scan": {"lattice_angstrom": [[8.029, 0.0, 0.0], [0.0, 8.029, 0.0], [0.199, 0.119, 36.645]], "species": ["Rh", "V", "Rh", "V", "Rh", "Rh", "Rh", "Rh", "V", "V", "Rh", "Rh", "Rh", "Rh", "Rh", "Rh", "Al", "Al", "Al", "Al", "Rh", "Rh", "As", "As", "As", "As", "Ga", "Ga", "Ga", "Ga", "As", "As", "As", "As", "Al", "Al", "Al", "Al", "As", "As", "As", "As", "Ga", "Ga", "Ga", "Ga", "As", "As", "As", "As", "Al", "Al", "Al", "Al", "As", "As", "As", "As", "Ga", "Ga", "Ga", "Ga", "As", "As", "As", "As", "Al", "Al", "Al", "Al", "As", "As", "As", "As", "Ga", "Ga", "Ga", "Ga", "As", "As", "As", "As", "Rh", "Al", "Al", "Al", "Al", "Rh", "Rh", "Rh", "Rh", "Rh", "Rh", "V", "V", "Rh", "Rh", "Rh", "Rh", "V", "Rh", "Rh", "V", "Rh", "Rh", "Rh", "Rh", "Rh", "Rh", "V", "V", "Rh", "Rh", "Rh", "Rh", "Rh", "Rh", "V", "V", "Rh", "Rh", "Rh", "Rh", "Rh", "Rh", "V", "V", "Rh", "Rh", "Rh", "Rh"], "cartesian_positions_angstrom": [[3.08, 6.818, -13.661], [5.072, 2.783, -13.558], [7.061, 6.827, -13.587], [1.022, 2.791, -13.527], [5.062, 5.219, -12.863], [1.065, 5.261, -12.85], [7.044, 1.227, -12.763], [3.041, 1.18, -12.736], [1.017, 7.62, -12.065], [5.063, 7.581, -12.08], [3.031, 3.628, -11.967], [7.074, 3.643, -11.947], [3.009, 6.271, -11.092], [5.047, 1.991, -11.067], [7.176, 6.191, -10.994], [1.042, 1.929, -10.989], [1.067, 4.519, -10.472], [5.015, 4.567, -10.453], [7.047, 0.637, -10.318], [3.1, 0.593, -10.264], [5.082, 7.014, -9.384], [3.029, 2.975, -9.317], [3.047, 5.67, -8.731], [5.092, 1.71, -8.614], [7.344, 6.22, -8.574], [0.739, 2.185, -8.543], [7.79, 4.078, -7.214], [0.231, 0.057, -7.176], [4.348, 7.809, -7.106], [3.682, 3.795, -7.069], [6.263, 0.005, -5.615], [5.817, 3.997, -5.742], [2.224, -0.025, -5.744], [1.748, 4.032, -5.622], [6.022, 6.022, -4.256], [6.022, 2.007, -4.256], [2.007, 6.022, -4.256], [2.007, 2.007, -4.256], [0.0, 6.022, -2.844], [0.0, 2.007, -2.844], [4.015, 6.022, -2.844], [4.015, 2.007, -2.844], [0.0, 0.0, -1.422], [0.0, 4.015, -1.422], [4.015, 0.0, -1.422], [4.015, 4.015, -1.422], [6.022, 0.0, 0.0], [6.022, 4.015, 0.0], [2.007, 0.0, 0.0], [2.007, 4.015, 0.0], [6.022, 6.022, 1.411], [6.022, 2.007, 1.411], [2.007, 6.022, 1.411], [2.007, 2.007, 1.411], [0.0, 6.022, 2.822], [0.0, 2.007, 2.822], [4.015, 6.022, 2.822], [4.015, 2.007, 2.822], [0.0, 0.0, 4.245], [0.0, 4.015, 4.245], [4.015, 0.0, 4.245], [4.015, 4.015, 4.245], [6.029, -0.006, 5.676], [6.015, 4.004, 5.672], [2.012, 0.013, 5.656], [1.997, 4.027, 5.658], [1.965, 2.023, 7.072], [2.054, 6.038, 7.069], [5.989, 1.999, 7.105], [6.034, 6.01, 7.095], [0.049, 6.094, 8.465], [3.949, 1.96, 8.48], [8.003, 2.058, 8.543], [4.036, 5.926, 8.53], [0.182, 4.104, 9.919], [3.818, 7.953, 9.901], [7.898, 0.04, 9.967], [4.126, 3.898, 10.017], [5.759, 0.368, 11.318], [6.302, 4.668, 11.325], [1.787, 7.762, 11.437], [2.179, 3.805, 11.49], [5.287, 2.658, 12.196], [3.12, 1.661, 12.858], [7.363, 1.689, 13.049], [1.326, 5.804, 13.058], [5.231, 5.935, 13.176], [7.242, 4.159, 13.695], [3.278, 4.122, 13.737], [5.259, 0.37, 13.728], [1.254, 0.4, 13.806], [7.283, 6.743, 14.611], [3.271, 6.749, 14.63], [5.253, 2.77, 14.736], [1.22, 2.777, 14.761], [3.299, 1.158, 15.429], [7.288, 1.112, 15.503], [1.231, 5.138, 15.492], [5.248, 5.142, 15.561], [5.272, 7.597, 16.178], [7.253, 3.549, 16.275], [3.248, 3.552, 16.318], [1.237, 7.582, 16.214], [7.267, 5.998, 17.135], [3.24, 5.998, 17.138], [5.262, 1.975, 17.186], [1.253, 1.964, 17.146], [7.266, 0.394, 18.024], [3.256, 0.398, 17.975], [5.256, 4.41, 18.01], [1.242, 4.428, 17.985], [7.278, 2.822, 18.823], [3.246, 2.812, 18.838], [5.258, 6.835, 18.823], [1.244, 6.838, 18.818], [7.268, 5.249, 19.661], [3.244, 5.247, 19.651], [5.255, 1.232, 19.657], [1.244, 1.234, 19.66], [7.267, 7.674, 20.506], [3.246, 7.691, 20.471], [5.263, 3.658, 20.508], [1.239, 3.657, 20.513], [7.275, 2.073, 21.322], [3.244, 2.072, 21.34], [5.245, 6.099, 21.304], [1.251, 6.082, 21.298], [7.278, 4.5, 22.185], [3.247, 4.501, 22.171], [5.26, 0.505, 22.172], [1.244, 0.492, 22.186]]}}, {"contact_face": "(110)", "contact_strains_percent": [0.9, -4.9], "area_angstrom2": 96.7, "formula": "Al25As45Ga22Rh86V25", "electron_barrier_eV": 1.1, "hole_barrier_eV": 0.64, "interface_energy_J_per_m2": 1.01, "depth_of_the_deepest_atom_whose_bonding_differs_from_the_bulks_angstrom": 5.6, "k_mesh": [4, 4, 1], "largest_force_eV_per_angstrom": 0.037, "relaxation_settled": true, "thickest_mixed_layer_angstrom": 0.4, "contact_atoms": 111, "contact_atoms_over_3.6_angstrom_from_the_semiconductors": 72, "structure_from_the_learned_potential": {"lattice_angstrom": [[4.015, 8.029, 0.0], [-8.029, 8.029, 0.0], [3.277, -3.572, 35.67]], "species": ["Rh", "Rh", "Rh", "Rh", "Rh", "Rh", "Rh", "Rh", "Rh", "Rh", "V", "V", "V", "Rh", "Rh", "V", "Rh", "Rh", "Rh", "V", "Rh", "Rh", "Rh", "Rh", "Rh", "Rh", "Rh", "Rh", "Rh", "Rh", "As", "As", "As", "As", "As", "Al", "Rh", "Al", "Al", "Al", "Al", "Al", "Al", "As", "As", "As", "As", "As", "As", "Ga", "Ga", "Ga", "Ga", "Ga", "Ga", "As", "As", "As", "As", "As", "As", "Al", "Al", "Al", "Al", "Al", "Al", "As", "As", "As", "As", "As", "As", "Ga", "Ga", "Ga", "Ga", "Ga", "Ga", "As", "As", "As", "As", "As", "As", "Al", "Al", "Al", "Al", "Al", "Al", "As", "As", "As", "As", "As", "As", "Ga", "Ga", "Ga", "Ga", "Ga", "Ga", "As", "As", "As", "As", "As", "As", "Al", "Al", "Al", "As", "As", "Al", "Al", "Ga", "Al", "Ga", "Ga", "As", "As", "Ga", "Rh", "Rh", "Rh", "Rh", "Rh", "Rh", "Rh", "Rh", "Rh", "Rh", "V", "Rh", "Rh", "Rh", "V", "V", "V", "V", "Rh", "Rh", "Rh", "Rh", "Rh", "Rh", "Rh", "Rh", "Rh", "Rh", "Rh", "Rh", "V", "V", "V", "V", "V", "Rh", "Rh", "Rh", "Rh", "Rh", "Rh", "Rh", "Rh", "Rh", "Rh", "Rh", "Rh", "Rh", "Rh", "Rh", "V", "V", "V", "V", "V", "Rh", "Rh", "Rh", "Rh", "Rh", "Rh", "Rh", "Rh", "Rh", "Rh", "Rh", "Rh", "Rh", "Rh", "Rh", "V", "V", "V", "V", "V", "Rh", "Rh", "Rh", "Rh", "Rh"], "cartesian_positions_angstrom": [[-1.002, 12.299, -15.151], [0.179, 9.902, -15.192], [-5.47, 13.069, -15.168], [-4.326, 10.572, -15.178], [-0.62, 3.476, -15.133], [-7.394, 9.083, -15.166], [-6.215, 6.661, -15.158], [1.37, 7.467, -15.158], [-1.852, 5.841, -15.146], [-3.131, 8.185, -15.097], [-3.243, 12.6, -13.957], [-0.824, 7.861, -13.934], [-6.477, 11.068, -13.844], [-4.442, 15.109, -13.923], [-2.065, 10.241, -13.909], [-1.608, 1.474, -13.818], [-2.838, 3.87, -13.793], [0.426, 5.492, -13.759], [-5.331, 8.574, -13.637], [-4.089, 6.231, -13.56], [-1.18, 12.162, -12.402], [0.131, 9.828, -12.47], [-4.261, 10.684, -12.486], [-0.631, 3.461, -12.316], [-5.26, 13.15, -12.369], [-1.72, 5.942, -12.358], [-2.909, 8.351, -12.3], [1.594, 7.632, -12.216], [-6.554, 6.47, -12.195], [-7.761, 8.968, -12.259], [-5.143, 8.273, -11.254], [-2.922, 3.921, -11.345], [-6.464, 11.239, -11.308], [-0.7, 7.916, -11.214], [-3.239, 12.352, -11.091], [0.598, 5.577, -11.084], [-4.046, 6.132, -10.947], [-1.726, 1.627, -10.696], [-4.62, 14.969, -10.773], [-1.935, 10.119, -10.511], [-1.948, 6.194, -9.753], [-5.985, 9.811, -9.423], [-6.099, 6.02, -9.642], [0.079, 10.044, -8.813], [0.133, 5.877, -8.581], [-0.192, 1.896, -8.525], [-4.152, 14.215, -8.412], [-3.768, 10.068, -8.524], [-3.998, 6.052, -8.32], [0.024, 8.078, -7.283], [0.019, 11.881, -7.15], [-0.044, 3.93, -7.12], [-4.019, 12.056, -7.105], [-0.049, 0.066, -6.946], [-3.958, 8.138, -7.004], [-1.989, 12.047, -5.692], [-6.007, 8.052, -5.634], [1.99, 3.999, -5.692], [1.919, 8.033, -5.649], [-2.024, 3.999, -5.67], [-1.917, 8.027, -5.684], [-2.007, 10.037, -4.256], [-6.022, 6.022, -4.256], [-6.022, 10.037, -4.256], [2.007, 6.022, -4.256], [2.007, 10.037, -4.256], [-2.007, 6.022, -4.256], [0.0, 10.037, -2.844], [-4.015, 6.022, -2.844], [-4.015, 10.037, -2.844], [-4.015, 14.051, -2.844], [0.0, 2.007, -2.844], [0.0, 6.022, -2.844], [0.0, 12.044, -1.422], [-4.015, 8.029, -1.422], [-4.015, 12.044, -1.422], [0.0, 0.0, -1.422], [0.0, 4.015, -1.422], [0.0, 8.029, -1.422], [-2.007, 12.044, 0.0], [-6.022, 8.029, 0.0], [2.007, 4.015, 0.0], [2.007, 8.029, 0.0], [-2.007, 4.015, 0.0], [-2.007, 8.029, 0.0], [-2.007, 10.037, 1.411], [-6.022, 6.022, 1.411], [-6.022, 10.037, 1.411], [2.007, 6.022, 1.411], [2.007, 10.037, 1.411], [-2.007, 6.022, 1.411], [0.0, 10.037, 2.822], [-4.015, 6.022, 2.822], [-4.015, 10.037, 2.822], [-4.015, 14.051, 2.822], [0.0, 2.007, 2.822], [0.0, 6.022, 2.822], [0.0, 12.044, 4.245], [-4.015, 8.029, 4.245], [-4.015, 12.044, 4.245], [0.0, 0.0, 4.245], [0.0, 4.015, 4.245], [0.0, 8.029, 4.245], [-1.892, 12.118, 5.739], [-5.989, 8.001, 5.669], [2.01, 3.765, 5.702], [2.035, 8.3, 5.544], [-2.064, 4.33, 5.611], [-2.116, 8.114, 5.718], [-2.388, 2.298, 6.876], [-2.746, 10.127, 7.046], [-5.377, 9.757, 7.317], [0.083, 5.967, 7.556], [-3.714, 13.501, 7.554], [-5.41, 6.304, 7.376], [-2.092, 4.948, 8.081], [2.178, 7.208, 7.647], [-5.872, 12.344, 8.133], [-2.997, 7.569, 8.088], [-1.264, 11.762, 8.468], [-0.016, 9.01, 8.397], [-0.55, 2.565, 8.464], [-7.381, 8.07, 8.583], [-2.19, 9.495, 9.504], [-4.032, 5.606, 9.369], [2.227, 8.711, 9.651], [-5.145, 7.99, 9.505], [-6.412, 10.347, 9.531], [0.236, 4.647, 9.647], [-4.711, 14.235, 9.686], [-3.651, 11.794, 9.369], [-1.011, 7.04, 9.582], [-2.954, 3.056, 9.424], [-6.389, 5.895, 10.713], [-1.208, 11.589, 10.937], [-1.998, 5.027, 11.037], [-7.566, 8.28, 11.042], [-3.172, 7.537, 11.056], [-5.595, 12.283, 11.075], [0.017, 9.033, 11.02], [-0.806, 2.681, 11.096], [1.192, 6.714, 11.083], [-4.349, 9.896, 11.097], [-4.215, 5.496, 12.297], [2.252, 8.694, 12.368], [-2.119, 9.557, 12.338], [0.214, 4.675, 12.361], [-4.574, 14.329, 12.363], [-5.401, 7.883, 12.344], [-6.604, 10.287, 12.357], [-3.05, 3.043, 12.312], [-1.005, 7.082, 12.348], [-3.359, 11.945, 12.317], [-1.18, 11.543, 13.74], [-7.587, 8.288, 13.716], [-2.013, 5.057, 13.627], [-4.38, 9.908, 13.646], [1.232, 6.688, 13.689], [0.037, 9.062, 13.733], [-6.387, 5.895, 13.717], [-0.795, 2.682, 13.694], [-3.193, 7.518, 13.666], [-5.595, 12.312, 13.693], [-3.402, 11.908, 15.058], [2.248, 8.707, 15.081], [-4.156, 5.51, 15.054], [-6.6, 10.312, 15.079], [-1.015, 7.065, 15.07], [-2.188, 9.496, 15.067], [-4.59, 14.315, 15.077], [-2.985, 3.077, 15.062], [-5.378, 7.908, 15.075], [0.215, 4.671, 15.08], [-6.397, 5.89, 16.378], [-0.775, 2.675, 16.478], [-3.175, 7.513, 16.466], [-5.593, 12.316, 16.416], [0.019, 9.074, 16.366], [-1.187, 11.529, 16.383], [-7.6, 8.299, 16.437], [-1.98, 5.063, 16.461], [-4.379, 9.911, 16.451], [1.226, 6.687, 16.407], [-4.588, 14.314, 17.787], [-3.025, 3.042, 17.781], [-5.402, 7.898, 17.787], [0.242, 4.695, 17.799], [-2.143, 9.526, 17.78], [-3.376, 11.929, 17.795], [2.217, 8.675, 17.791], [-4.206, 5.483, 17.778], [-6.58, 10.316, 17.79], [-0.971, 7.094, 17.782], [-7.595, 8.308, 19.095], [-1.99, 5.052, 19.056], [-4.388, 9.919, 19.167], [1.226, 6.679, 19.22], [-1.159, 11.524, 19.2], [-6.372, 5.904, 19.186], [-0.772, 2.661, 19.094], [-3.197, 7.522, 19.103], [-5.61, 12.325, 19.177], [0.033, 9.066, 19.188]]}, "structure_relaxed_in_r2scan": {"lattice_angstrom": [[4.015, 8.029, 0.0], [-8.029, 8.029, 0.0], [3.29, -3.578, 35.677]], "species": ["Rh", "Rh", "Rh", "Rh", "Rh", "Rh", "Rh", "Rh", "Rh", "Rh", "V", "V", "V", "Rh", "Rh", "V", "Rh", "Rh", "Rh", "V", "Rh", "Rh", "Rh", "Rh", "Rh", "Rh", "Rh", "Rh", "Rh", "Rh", "As", "As", "As", "As", "As", "Al", "Rh", "Al", "Al", "Al", "Al", "Al", "Al", "As", "As", "As", "As", "As", "As", "Ga", "Ga", "Ga", "Ga", "Ga", "Ga", "As", "As", "As", "As", "As", "As", "Al", "Al", "Al", "Al", "Al", "Al", "As", "As", "As", "As", "As", "As", "Ga", "Ga", "Ga", "Ga", "Ga", "Ga", "As", "As", "As", "As", "As", "As", "Al", "Al", "Al", "Al", "Al", "Al", "As", "As", "As", "As", "As", "As", "Ga", "Ga", "Ga", "Ga", "Ga", "Ga", "As", "As", "As", "As", "As", "As", "Al", "Al", "Al", "As", "As", "Al", "Al", "Ga", "Al", "Ga", "Ga", "As", "As", "Ga", "Rh", "Rh", "Rh", "Rh", "Rh", "Rh", "Rh", "Rh", "Rh", "Rh", "V", "Rh", "Rh", "Rh", "V", "V", "V", "V", "Rh", "Rh", "Rh", "Rh", "Rh", "Rh", "Rh", "Rh", "Rh", "Rh", "Rh", "Rh", "V", "V", "V", "V", "V", "Rh", "Rh", "Rh", "Rh", "Rh", "Rh", "Rh", "Rh", "Rh", "Rh", "Rh", "Rh", "Rh", "Rh", "Rh", "V", "V", "V", "V", "V", "Rh", "Rh", "Rh", "Rh", "Rh", "Rh", "Rh", "Rh", "Rh", "Rh", "Rh", "Rh", "Rh", "Rh", "Rh", "V", "V", "V", "V", "V", "Rh", "Rh", "Rh", "Rh", "Rh"], "cartesian_positions_angstrom": [[-1.022, 12.286, -15.179], [0.184, 9.902, -15.191], [-5.475, 13.082, -15.179], [-4.325, 10.583, -15.193], [-0.646, 3.471, -15.128], [-7.41, 9.067, -15.196], [-6.239, 6.663, -15.168], [1.364, 7.451, -15.181], [-1.847, 5.853, -15.148], [-3.137, 8.196, -15.11], [-3.267, 12.607, -13.966], [-0.809, 7.86, -13.94], [-6.477, 11.03, -13.853], [-4.461, 15.116, -13.899], [-2.08, 10.245, -13.906], [-1.641, 1.471, -13.812], [-2.848, 3.892, -13.827], [0.412, 5.49, -13.748], [-5.358, 8.603, -13.651], [-4.1, 6.242, -13.593], [-1.185, 12.194, -12.464], [0.091, 9.857, -12.469], [-4.254, 10.701, -12.52], [-0.651, 3.455, -12.337], [-5.296, 13.14, -12.379], [-1.728, 5.955, -12.358], [-2.927, 8.34, -12.314], [1.556, 7.632, -12.225], [-6.528, 6.472, -12.228], [-7.819, 8.957, -12.232], [-5.164, 8.278, -11.255], [-2.918, 3.894, -11.395], [-6.479, 11.246, -11.329], [-0.715, 7.935, -11.2], [-3.23, 12.358, -11.11], [0.568, 5.568, -11.078], [-4.046, 6.116, -10.958], [-1.761, 1.612, -10.632], [-4.607, 14.971, -10.813], [-1.986, 10.107, -10.466], [-1.969, 6.225, -9.735], [-5.962, 9.822, -9.453], [-6.095, 6.009, -9.631], [0.088, 10.04, -8.815], [0.115, 5.903, -8.578], [-0.162, 1.901, -8.513], [-4.163, 14.199, -8.433], [-3.763, 10.069, -8.498], [-4.011, 6.047, -8.307], [0.038, 8.082, -7.264], [0.028, 11.886, -7.139], [-0.037, 3.944, -7.116], [-4.007, 12.071, -7.096], [-0.04, 0.047, -6.958], [-3.954, 8.128, -6.989], [-1.986, 12.047, -5.686], [-6.009, 8.051, -5.636], [1.995, 4.002, -5.692], [1.937, 8.032, -5.647], [-2.015, 3.999, -5.667], [-1.913, 8.026, -5.676], [-2.007, 10.037, -4.256], [-6.022, 6.022, -4.256], [-6.022, 10.037, -4.256], [2.007, 6.022, -4.256], [2.007, 10.037, -4.256], [-2.007, 6.022, -4.256], [0.0, 10.037, -2.844], [-4.015, 6.022, -2.844], [-4.015, 10.037, -2.844], [-4.015, 14.051, -2.844], [0.0, 2.007, -2.844], [0.0, 6.022, -2.844], [0.0, 12.044, -1.422], [-4.015, 8.029, -1.422], [-4.015, 12.044, -1.422], [0.0, 0.0, -1.422], [0.0, 4.015, -1.422], [0.0, 8.029, -1.422], [-2.007, 12.044, 0.0], [-6.022, 8.029, 0.0], [2.007, 4.015, 0.0], [2.007, 8.029, 0.0], [-2.007, 4.015, 0.0], [-2.007, 8.029, 0.0], [-2.007, 10.037, 1.411], [-6.022, 6.022, 1.411], [-6.022, 10.037, 1.411], [2.007, 6.022, 1.411], [2.007, 10.037, 1.411], [-2.007, 6.022, 1.411], [0.0, 10.037, 2.822], [-4.015, 6.022, 2.822], [-4.015, 10.037, 2.822], [-4.015, 14.051, 2.822], [0.0, 2.007, 2.822], [0.0, 6.022, 2.822], [0.0, 12.044, 4.245], [-4.015, 8.029, 4.245], [-4.015, 12.044, 4.245], [0.0, 0.0, 4.245], [0.0, 4.015, 4.245], [0.0, 8.029, 4.245], [-1.885, 12.133, 5.713], [-5.965, 8.024, 5.685], [2.0, 3.684, 5.673], [2.022, 8.307, 5.547], [-2.063, 4.328, 5.631], [-2.138, 8.101, 5.736], [-2.4, 2.29, 6.871], [-2.582, 10.14, 7.035], [-5.372, 9.732, 7.444], [0.067, 5.981, 7.506], [-3.815, 13.535, 7.439], [-5.446, 6.32, 7.42], [-2.111, 4.929, 8.132], [2.196, 7.166, 7.638], [-6.012, 12.328, 8.072], [-3.015, 7.529, 8.11], [-1.399, 11.849, 8.595], [-0.022, 9.056, 8.409], [-0.592, 2.522, 8.48], [-7.385, 7.989, 8.651], [-2.225, 9.45, 9.523], [-4.059, 5.592, 9.441], [2.248, 8.637, 9.635], [-5.113, 8.025, 9.469], [-6.487, 10.336, 9.591], [0.191, 4.644, 9.636], [-4.637, 14.081, 9.702], [-3.866, 11.519, 8.93], [-0.986, 7.036, 9.571], [-2.94, 3.023, 9.489], [-6.367, 5.907, 10.966], [-1.207, 11.551, 10.997], [-1.997, 5.041, 11.057], [-7.572, 8.25, 11.072], [-3.14, 7.516, 11.068], [-5.603, 12.246, 11.059], [0.03, 9.026, 11.032], [-0.792, 2.663, 11.11], [1.223, 6.675, 11.083], [-4.35, 9.937, 11.081], [-4.186, 5.493, 12.322], [2.254, 8.681, 12.37], [-2.139, 9.552, 12.359], [0.229, 4.646, 12.352], [-4.587, 14.306, 12.389], [-5.358, 7.884, 12.327], [-6.592, 10.256, 12.39], [-3.027, 3.051, 12.332], [-0.981, 7.07, 12.36], [-3.361, 11.923, 12.367], [-1.164, 11.528, 13.749], [-7.586, 8.272, 13.724], [-1.988, 5.055, 13.652], [-4.38, 9.911, 13.684], [1.228, 6.689, 13.702], [0.044, 9.063, 13.734], [-6.379, 5.902, 13.688], [-0.789, 2.67, 13.713], [-3.179, 7.508, 13.693], [-5.596, 12.298, 13.718], [-3.385, 11.917, 15.07], [2.248, 8.698, 15.087], [-4.169, 5.503, 15.072], [-6.602, 10.306, 15.093], [-0.996, 7.074, 15.081], [-2.175, 9.498, 15.076], [-4.575, 14.311, 15.087], [-2.981, 3.067, 15.076], [-5.377, 7.896, 15.081], [0.216, 4.668, 15.082], [-6.393, 5.885, 16.426], [-0.776, 2.672, 16.492], [-3.169, 7.505, 16.454], [-5.586, 12.311, 16.414], [0.025, 9.077, 16.387], [-1.178, 11.52, 16.403], [-7.599, 8.298, 16.445], [-1.977, 5.065, 16.458], [-4.378, 9.906, 16.447], [1.236, 6.678, 16.417], [-4.584, 14.316, 17.801], [-3.008, 3.047, 17.792], [-5.394, 7.894, 17.792], [0.242, 4.682, 17.803], [-2.152, 9.514, 17.787], [-3.384, 11.923, 17.792], [2.225, 8.674, 17.8], [-4.195, 5.49, 17.784], [-6.575, 10.32, 17.796], [-0.975, 7.091, 17.785], [-7.59, 8.304, 19.078], [-1.979, 5.052, 19.063], [-4.387, 9.908, 19.184], [1.228, 6.674, 19.225], [-1.155, 11.507, 19.208], [-6.369, 5.892, 19.175], [-0.764, 2.657, 19.113], [-3.199, 7.518, 19.119], [-5.61, 12.331, 19.184], [0.032, 9.066, 19.177]]}}, {"contact_face": "(110)", "contact_strains_percent": [6.4, 0.3], "area_angstrom2": 64.5, "formula": "Al16As31Ga16Rh51V15", "electron_barrier_eV": 0.93, "hole_barrier_eV": 0.81, "interface_energy_J_per_m2": 0.57, "rough_electron_barriers_at_the_semiconductors_upper_and_lower_faces_from_the_field_in_its_middle_eV": [1.2, 0.67], "depth_of_the_deepest_atom_whose_bonding_differs_from_the_bulks_angstrom": 4.2, "k_mesh": [6, 2, 1], "largest_force_eV_per_angstrom": 0.105, "relaxation_settled": true, "thickest_mixed_layer_angstrom": 1.5, "contact_atoms": 66, "contact_atoms_over_3.6_angstrom_from_the_semiconductors": 37, "structure_from_the_learned_potential": {"lattice_angstrom": [[4.015, 4.015, 0.0], [-8.029, 8.029, 0.0], [-2.104, 2.766, 36.097]], "species": ["Rh", "Rh", "Rh", "Rh", "Rh", "Rh", "V", "Rh", "Rh", "V", "V", "Rh", "Rh", "Rh", "Al", "Al", "Rh", "Rh", "Al", "Al", "Rh", "Rh", "Rh", "As", "As", "As", "As", "Ga", "Ga", "Ga", "Ga", "As", "As", "As", "As", "Al", "Al", "Al", "Al", "As", "As", "As", "As", "Ga", "Ga", "Ga", "Ga", "As", "As", "As", "As", "Al", "Al", "Al", "Al", "As", "As", "As", "As", "Ga", "Ga", "Ga", "Ga", "As", "As", "As", "As", "Al", "Al", "Al", "Al", "As", "As", "As", "As", "Ga", "Ga", "Ga", "Ga", "As", "Rh", "Rh", "Rh", "Rh", "Rh", "As", "As", "Rh", "Rh", "Rh", "V", "V", "V", "Rh", "Rh", "Rh", "Rh", "Rh", "Rh", "V", "V", "V", "Rh", "Rh", "Rh", "Rh", "Rh", "Rh", "Rh", "Rh", "Rh", "V", "V", "V", "Rh", "Rh", "Rh", "Rh", "Rh", "Rh", "Rh", "Rh", "Rh", "V", "V", "V", "Rh", "Rh", "Rh"], "cartesian_positions_angstrom": [[0.563, 5.557, -13.795], [-4.291, 6.106, -13.766], [3.132, 2.833, -13.69], [1.117, 0.863, -13.666], [-1.467, 3.603, -13.641], [-2.371, 8.11, -13.607], [-1.949, 5.831, -12.531], [0.082, 7.789, -12.494], [-2.579, 10.55, -12.469], [0.994, 3.225, -12.381], [-4.756, 8.363, -12.364], [2.83, 5.235, -12.383], [0.335, 5.261, -11.213], [-4.279, 6.079, -11.159], [-2.069, 8.188, -11.075], [-1.771, 3.474, -11.103], [-4.807, 10.826, -11.006], [1.111, 1.1, -10.957], [2.419, 4.802, -9.945], [-6.307, 6.912, -9.995], [-1.929, 5.806, -9.984], [-4.286, 8.412, -9.815], [0.09, 7.816, -9.607], [0.131, 5.588, -8.78], [0.155, 1.928, -8.672], [-3.904, 6.127, -8.69], [-4.222, 10.444, -8.576], [-4.04, 8.2, -7.18], [-0.006, 7.964, -7.171], [0.008, 3.829, -7.094], [0.01, 0.208, -6.955], [-2.014, 8.038, -5.746], [-5.974, 8.034, -5.658], [1.984, 4.018, -5.632], [-2.027, 3.995, -5.713], [-2.007, 6.022, -4.256], [-2.007, 10.037, -4.256], [2.007, 2.007, -4.256], [2.007, 6.022, -4.256], [0.0, 6.022, -2.844], [-4.015, 6.022, -2.844], [-4.015, 10.037, -2.844], [0.0, 2.007, -2.844], [0.0, 8.029, -1.422], [-4.015, 8.029, -1.422], [0.0, 0.0, -1.422], [0.0, 4.015, -1.422], [-2.007, 8.029, 0.0], [-6.022, 8.029, 0.0], [2.007, 4.015, 0.0], [-2.007, 4.015, 0.0], [-2.007, 6.022, 1.411], [-2.007, 10.037, 1.411], [2.007, 2.007, 1.411], [2.007, 6.022, 1.411], [0.0, 6.022, 2.822], [-4.015, 6.022, 2.822], [-4.015, 10.037, 2.822], [0.0, 2.007, 2.822], [0.0, 8.029, 4.245], [-4.015, 8.029, 4.245], [0.0, 0.0, 4.245], [0.0, 4.015, 4.245], [-1.998, 8.058, 5.684], [-5.98, 7.96, 5.721], [1.991, 3.976, 5.613], [-2.03, 4.087, 5.682], [1.898, 6.005, 6.935], [-5.95, 10.024, 7.039], [-2.049, 6.115, 7.152], [-5.897, 5.957, 7.23], [-0.081, 1.879, 8.189], [-0.0, 6.176, 8.461], [-3.952, 10.067, 8.545], [-3.91, 6.14, 8.823], [-0.326, 3.978, 9.363], [-7.643, 8.159, 9.854], [-4.502, 8.336, 10.216], [-2.942, 4.462, 10.452], [1.442, 3.066, 10.85], [-0.572, 6.488, 10.965], [-6.307, 8.868, 11.798], [-0.849, 3.759, 11.806], [-3.474, 6.675, 11.819], [-4.432, 10.961, 11.914], [-1.663, 8.411, 11.963], [1.448, 5.936, 12.082], [-3.337, 4.057, 13.042], [-6.048, 6.532, 13.157], [-0.544, 1.292, 13.24], [-4.078, 8.738, 13.219], [-1.462, 5.816, 13.262], [1.355, 3.079, 13.341], [0.973, 5.601, 14.44], [-1.632, 8.224, 14.464], [-0.994, 3.617, 14.475], [-3.683, 6.328, 14.467], [-6.235, 8.917, 14.479], [-4.28, 11.013, 14.541], [-3.304, 4.001, 15.774], [-6.061, 6.478, 15.794], [-0.73, 1.232, 15.803], [-1.339, 5.926, 15.817], [-3.931, 8.659, 15.822], [1.375, 3.296, 15.837], [1.038, 5.646, 17.112], [-1.611, 8.274, 17.11], [-4.329, 10.977, 17.15], [-0.973, 3.612, 17.126], [-3.678, 6.291, 17.121], [-6.309, 8.939, 17.111], [-1.392, 5.887, 18.446], [-3.975, 8.644, 18.441], [1.3, 3.173, 18.452], [-3.293, 3.967, 18.431], [-6.014, 6.594, 18.447], [-0.613, 1.295, 18.432], [-0.991, 3.613, 19.765], [-3.65, 6.28, 19.769], [-6.308, 8.963, 19.724], [1.054, 5.612, 19.751], [-1.635, 8.252, 19.714], [-4.333, 11.017, 19.794], [-3.366, 3.835, 21.066], [-6.042, 6.534, 21.078], [-0.608, 1.346, 21.039], [-1.288, 5.949, 21.067], [-3.955, 8.654, 21.025], [1.32, 3.244, 21.063]]}, "structure_relaxed_in_r2scan": {"lattice_angstrom": [[4.015, 4.015, 0.0], [-8.029, 8.029, 0.0], [-2.105, 2.751, 36.088]], "species": ["Rh", "Rh", "Rh", "Rh", "Rh", "Rh", "V", "Rh", "Rh", "V", "V", "Rh", "Rh", "Rh", "Al", "Al", "Rh", "Rh", "Al", "Al", "Rh", "Rh", "Rh", "As", "As", "As", "As", "Ga", "Ga", "Ga", "Ga", "As", "As", "As", "As", "Al", "Al", "Al", "Al", "As", "As", "As", "As", "Ga", "Ga", "Ga", "Ga", "As", "As", "As", "As", "Al", "Al", "Al", "Al", "As", "As", "As", "As", "Ga", "Ga", "Ga", "Ga", "As", "As", "As", "As", "Al", "Al", "Al", "Al", "As", "As", "As", "As", "Ga", "Ga", "Ga", "Ga", "As", "Rh", "Rh", "Rh", "Rh", "Rh", "As", "As", "Rh", "Rh", "Rh", "V", "V", "V", "Rh", "Rh", "Rh", "Rh", "Rh", "Rh", "V", "V", "V", "Rh", "Rh", "Rh", "Rh", "Rh", "Rh", "Rh", "Rh", "Rh", "V", "V", "V", "Rh", "Rh", "Rh", "Rh", "Rh", "Rh", "Rh", "Rh", "Rh", "V", "V", "V", "Rh", "Rh", "Rh"], "cartesian_positions_angstrom": [[0.564, 5.59, -13.798], [-4.279, 6.137, -13.748], [3.121, 2.844, -13.705], [1.146, 0.9, -13.659], [-1.472, 3.624, -13.636], [-2.36, 8.118, -13.595], [-1.961, 5.838, -12.508], [0.095, 7.84, -12.508], [-2.595, 10.577, -12.515], [1.019, 3.256, -12.384], [-4.773, 8.367, -12.344], [2.85, 5.218, -12.408], [0.364, 5.294, -11.213], [-4.315, 6.112, -11.138], [-2.06, 8.223, -11.054], [-1.808, 3.428, -11.106], [-4.782, 10.776, -11.046], [1.085, 1.137, -10.953], [2.423, 4.763, -9.95], [-6.351, 6.948, -10.022], [-1.906, 5.806, -10.048], [-4.303, 8.405, -9.713], [0.096, 7.824, -9.582], [0.132, 5.578, -8.777], [0.133, 1.899, -8.649], [-3.814, 6.115, -8.682], [-4.312, 10.495, -8.605], [-4.059, 8.19, -7.176], [-0.007, 7.946, -7.157], [0.012, 3.82, -7.108], [0.026, 0.194, -6.943], [-2.027, 8.038, -5.741], [-5.97, 8.026, -5.64], [1.983, 4.014, -5.633], [-2.017, 3.998, -5.71], [-2.007, 6.022, -4.256], [-2.007, 10.037, -4.256], [2.007, 2.007, -4.256], [2.007, 6.022, -4.256], [0.0, 6.022, -2.844], [-4.015, 6.022, -2.844], [-4.015, 10.037, -2.844], [0.0, 2.007, -2.844], [0.0, 8.029, -1.422], [-4.015, 8.029, -1.422], [0.0, 0.0, -1.422], [0.0, 4.015, -1.422], [-2.007, 8.029, 0.0], [-6.022, 8.029, 0.0], [2.007, 4.015, 0.0], [-2.007, 4.015, 0.0], [-2.007, 6.022, 1.411], [-2.007, 10.037, 1.411], [2.007, 2.007, 1.411], [2.007, 6.022, 1.411], [0.0, 6.022, 2.822], [-4.015, 6.022, 2.822], [-4.015, 10.037, 2.822], [0.0, 2.007, 2.822], [0.0, 8.029, 4.245], [-4.015, 8.029, 4.245], [0.0, 0.0, 4.245], [0.0, 4.015, 4.245], [-1.999, 8.06, 5.674], [-5.982, 7.96, 5.71], [1.989, 3.978, 5.611], [-2.027, 4.089, 5.671], [1.886, 6.008, 6.937], [-5.957, 10.024, 7.044], [-2.036, 6.117, 7.159], [-5.904, 5.959, 7.232], [-0.092, 1.86, 8.189], [0.007, 6.184, 8.478], [-3.956, 10.059, 8.548], [-3.911, 6.139, 8.797], [-0.345, 3.972, 9.34], [-7.678, 8.152, 9.861], [-4.506, 8.326, 10.239], [-2.918, 4.447, 10.413], [1.474, 3.07, 10.812], [-0.561, 6.511, 10.986], [-6.337, 8.896, 11.794], [-0.84, 3.773, 11.797], [-3.456, 6.635, 11.784], [-4.435, 10.939, 11.918], [-1.671, 8.432, 12.013], [1.449, 5.941, 12.112], [-3.314, 4.078, 13.024], [-6.007, 6.584, 13.162], [-0.562, 1.29, 13.252], [-4.123, 8.687, 13.229], [-1.43, 5.843, 13.278], [1.345, 3.074, 13.318], [0.989, 5.613, 14.446], [-1.639, 8.236, 14.463], [-1.001, 3.661, 14.467], [-3.624, 6.341, 14.441], [-6.244, 8.941, 14.453], [-4.263, 10.991, 14.525], [-3.386, 3.897, 15.8], [-6.063, 6.498, 15.792], [-0.725, 1.223, 15.816], [-1.277, 5.98, 15.821], [-3.939, 8.646, 15.811], [1.394, 3.32, 15.817], [1.061, 5.647, 17.105], [-1.619, 8.312, 17.101], [-4.322, 10.976, 17.14], [-0.962, 3.615, 17.119], [-3.653, 6.269, 17.096], [-6.33, 8.964, 17.096], [-1.366, 5.907, 18.448], [-4.049, 8.553, 18.438], [1.29, 3.179, 18.451], [-3.302, 3.951, 18.422], [-5.97, 6.643, 18.427], [-0.615, 1.29, 18.43], [-0.982, 3.607, 19.756], [-3.643, 6.28, 19.749], [-6.304, 8.994, 19.71], [1.031, 5.602, 19.736], [-1.658, 8.254, 19.703], [-4.32, 11.002, 19.777], [-3.382, 3.836, 21.072], [-6.051, 6.532, 21.08], [-0.616, 1.323, 21.03], [-1.31, 5.938, 21.065], [-3.959, 8.652, 21.007], [1.339, 3.261, 21.055]]}}], "notes_on_the_results": {"notes": ["in cell 1 the two interfaces together are rich in the semiconductor's anions, as the search could choose among a face's endings and add atoms; a real contact with fewer to draw on could have another barrier", "in 1 of its 4 cells the two crystals have mixed, so the interface isn't abrupt: the barrier there is that of the mixed layer found, and not of the contact's own crystal and face, and the interface energy includes the heat of that reaction, as far as this thin cell and short search let it go", "the search could add or remove atoms at the chemical potentials given, as if from a reservoir, and the interface energy includes what that gained; had the two crystals been their only source, with pure elements left over or the alloy's proportions shifted, the same cells would give 0.89 J/m², or less if those elements reacted in turn", "along (001) this ordered alloy is a stack of pure planes, and the search tried only three of each face's four endings, so which parent compound's layer meets the contact, and a surplus of up to a plane, may come from that limit or from only a slight preference"]}, "run_times": ["structure search with the learned potential PET-MAD, 6 runs (129 to 203 atoms): 771 to 1,227 s each on 16 vCPUs (AMD EPYC).", "r²SCAN relaxation in our DFT code, 4 runs (129 to 203 atoms): 149 to 556 s each on 16 vCPUs (AMD EPYC).", "r²SCAN single point in our DFT code (140 atoms): 2,105 s on 16 vCPUs (Intel Xeon).", "r²SCAN single point in our DFT code, 2 runs (129 to 131 atoms): 204 to 377 s each on 16 vCPUs (AMD EPYC).", "r²SCAN single point in our DFT code (203 atoms): 264 s on 60 vCPUs (AMD EPYC)."]}